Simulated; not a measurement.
{"formula": "Rb2SnBr6", "space_group": "Fm-3m", "property": "the gap and the moments in a hybrid functional", "method": {"name": "a hybrid functional, starting from the crystal as relaxed in r²SCAN+rVV10", "program": "dft", "settings": {"hybrid": "PBE0"}, "run_in": "PBE0", "as_run": ["The DFT code calculated the crystal as relaxed in r²SCAN+rVV10, with no atom moved, in PBE0, which has 25% exact exchange at every range, with the rest of exchange and correlation from PBE."], "in_general": "Bands and any moments are made self-consistent in the hybrid from the ground state's magnetic order, with atoms held and without spin–orbit coupling. The less a crystal screens, the more exact exchange it needs. In our tests against 125 nonmagnetic solids' measured gaps, HSE06 was mostly nearer where PBE0 gave under 5 eV, which averaged 0.5 too wide. PBE0 was nearer above. Beyond 6.5 eV both fell short. The DFT code gives the levels and the moments, and our own scripts find the band edges among them."}, "notes": ["The DFT code calculated the crystal as relaxed in r²SCAN+rVV10, with no atom moved, in PBE0, which has 25% exact exchange at every range, with the rest of exchange and correlation from PBE."], "values": {"band_gap_by_PBE0_in_eV": 2.94}, "structure": {"cell": {"a": 10.588}, "sites": [["Rb", "8c", 0.25, 0.25, 0.25], ["Sn", "4a", 0, 0, 0], ["Br", "24e", 0.2468, 0, 0]], "relaxed_in": "r²SCAN+rVV10", "starting_structure": "a calculated one from the Materials Project"}, "notes_on_the_results": {"notes": ["Band gap (PBE0): 2.94 eV, direct, at Γ. r²SCAN+rVV10's own gap is 1.55 eV, and direct."]}, "run_times": {"this_calculation": ["PBE0 single point with band energies (9 atoms, 3×3×3 k-mesh, bands at 3 k-points): 21 s on 16 vCPUs (Intel Xeon)."]}}